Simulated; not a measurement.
{"formula": "MgGa9Al2", "space_group": "P4/mmm", "property": "relaxed structure and formation energy", "method": {"name": "r²SCAN", "program": "dft", "known_error": "On alloys and other crystals with few anions or none in our tests, it missed measured formation enthalpies by 0.05 eV per atom and volumes by 1.5% on average. Its competing phases and elements may have used any of our builds. Put on one zero, their energies agreed within 0.13 meV per atom in nine of ten, but about one magnetic run in fifty ended in another state."}, "notes": ["A learned potential took the relaxation's first steps, and DFT finished it. No distortion of lower symmetry was looked for, except any that an order of spins or orbitals brings, so the crystal may be unstable against one.", "The hull is built from a list of measured and predicted phases of these elements, in the same method. Most of those were relaxed by a learned potential and then loosely by DFT, which in a few left the potential's cell as it was.", "The states at the Fermi level are averaged over about 0.1 eV.", "A label such as Ga1 counts that element's sites, in the structure's order.", "The formation energy is relative to hcp Mg, α-Ga and fcc Al.", "Our list of phases has no other structure of this formula, so none was compared."], "caution": "Some of these results are doubtful; see the notes after them.", "structure": {"cell": {"a": 4.152, "c": 12.13}, "sites": [["Mg", "1a", 0, 0, 0], ["Ga", "1c", 0.5, 0.5, 0], ["Ga", "2e", 0, 0.5, 0.5], ["Ga", "2h", 0.5, 0.5, 0.3352], ["Ga", "4i", 0, 0.5, 0.1716], ["Al", "2g", 0, 0, 0.3328]], "relaxed_in": "r²SCAN", "before_relaxation": {"source": "a calculated one from the Alexandria database", "space_group": "P4/mmm", "cell": {"a": 4.178, "c": 12.384}, "sites": [["Mg", "1a", 0, 0, 0], ["Ga", "1c", 0.5, 0.5, 0], ["Ga", "2e", 0, 0.5, 0.5], ["Ga", "2h", 0.5, 0.5, 0.3334], ["Ga", "4i", 0, 0.5, 0.1729], ["Al", "2g", 0, 0, 0.3345]]}}, "values": {"formation_energy_eV_per_atom": 0.072, "energy_above_hull_meV_per_atom": 112, "cohesive_energy_eV_per_atom": 2.8, "band_gap_eV": 0.0, "states_at_fermi_level_per_eV_per_atom": 0.37, "unenhanced_sommerfeld_coefficient_mJ_per_K2_per_mol_of_atoms": 0.87, "density_g_per_cm3": 5.61, "volume_Å3_per_atom": 17.42, "magnetic_order": "none", "dimensions_of_bonding": 3, "is_polar": false, "nearest_neighbours_Å": {"Ga–Al": 2.85, "Ga–Ga": 2.87, "Mg–Ga": 2.94}, "neighbours": {"Mg": "12 Ga at 2.94 Å [cuboctahedron]", "Ga1": "4 Mg at 2.94 Å and 8 Ga at 2.94 Å [cuboctahedron]", "Ga2": "8 Ga (4 at 2.88 and 4 at 2.94 Å) and 4 Al at 2.90 Å [cuboctahedron]", "Ga3": "8 Ga (4 at 2.87 and 4 at 2.88 Å) and 4 Al at 2.94 Å [cuboctahedron]", "Ga4": "2 Al at 2.85 Å, 8 Ga (2 at 2.87 and 6 at 2.94 Å) and 2 Mg at 2.94 Å [cuboctahedron]", "Al": "12 Ga (4 at 2.85, 4 at 2.90 and 4 at 2.94 Å) [cuboctahedron]"}, "lowest_mixture_of_other_formulas": [{"formula": "Ga", "share_of_atoms": 0.542}, {"formula": "Mg2Ga5", "space_group": "I4/mmm", "share_of_atoms": 0.292, "formation_energy_eV_per_atom": -0.137, "structure_is_from": "the Materials Project"}, {"formula": "Al", "share_of_atoms": 0.167}], "energy_above_that_mixture_meV_per_atom": 112}, "notes_on_the_results": {"notes": ["In a separate calculation of its elastic constants at 0 K, a strain lowered the structure's energy, so it came out mechanically unstable. These values are for it undistorted.", "The relaxed crystal is itself among the listed phases, one from Alexandria.", "No moments survive from a start with parallel spins."]}, "run_times": {"relaxation_and_ground_state": ["The learned potential PET-MAD, first guess at the structure, which DFT may not use (12 atoms): 15 s on 4 vCPUs (AMD EPYC).", "r²SCAN single point, 4 runs (12 atoms): from 9 s (144 k-points, light settings) to 18 s (432 k-points) on 4 vCPUs (AMD EPYC), summing to 52 s.", "r²SCAN relaxation, 2 runs (12 atoms, 6 steps): 7 s (243 k-points) and 10 s (432 k-points) on 16 vCPUs (AMD EPYC).", "r²SCAN single point with band energies (12 atoms, 200 k-points, bands at 121 k-points): 9 s on 16 vCPUs (AMD EPYC).", "Together these used 11 vCPU-minutes."]}}